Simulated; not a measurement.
{"material": "amorphous SiO₂/largely crystalline HfO₂ with an oxide layer of 50% Dy and 50% Sr", "family": "dipole layers between amorphous silica and largely crystalline hafnia", "design": {"dopant": "Dy", "codopant": "Sr", "share": 50}, "added_cations_1e14_per_cm2": {"Dy": 3.63, "Sr": 3.63}, "method": "Learned potentials made this structure. NEP89 quenched the two films, and PET-MAD relaxed them, and then, with every mass set to 25 u, melted the middle of the stack at 5000 K, held it at 3200 K for 4.5 ps, cooled it to 1400 K in 9 ps and then to 100 K, and relaxed it. r²SCAN in our DFT code at 500 eV (PAW, Γ point, dipole correction) then relaxed it for up to 12 steps, towards 0.12 eV/Å. Atoms tagged 0 stayed where the potentials put them, and those tagged 2 moved as one body. The undoped stacks' and crystalline oxides' values were calculated beforehand in our DFT code, with the same PAW files. A threshold shift is the vacuum step of a blank, which is the same stack with a layer of HfO₂, less this stack's. The learned potential is poor for open 4f shells, so it melted Y in place of Dy, and only the DFT relaxation tells the two apart. There Dy is trivalent, with its 4f electrons held in the core, so their levels are left out of the gap.", "check_against_measurements": "This method missed its check: for six elements, differences between mean shifts were 0.32 V off, where 0.25 was allowed and predicting no change gives 0.44. That supports a large change's direction, and not its size. The other quantities are unchecked. Measured with Dy alone, in other stacks: about −0.25 V from a 1 nm cap, of which an unknown share reached the interface (Van Elshocht et al., Journal of Vacuum Science and Technology B 27, 209, 2009). Measured with Sr alone, in other stacks: the most negative of five caps of unknown dose (Kirsch et al., Applied Physics Letters, 2008), whose shifts were 0.25 to 0.6 V in size (Sivasubramani et al., VLSI Symposium 2007).", "limits": "There is no silicon channel, gate metal or fixed charge, and the layer was put at the interface by hand. The potentials have no explicit long-range electrostatics. PET-MAD's energies favour large dipoles more than r²SCAN's do, so it probably exaggerates differences between layers. The slab's free faces can set its gap. The melt's height is fixed by an assumed volume for each oxide, which the added thickness mostly repeats.", "note": "This is one small glass. Its step scatters from glass to glass by 0.6 to 1.2 V, depending on the layer, so only the mean of many is a prediction. A state's shares are as our DFT code divides it among the atoms, and another division would give other shares.", "caution": "Some of these results are doubtful; see the notes after them.", "zero_of_the_shifts": "The blank only adds HfO₂ to HfO₂, which should shift nothing, yet its vacuum step lies 0.26 ± 0.05 V from that of the stack with no layer, for an unknown cause. So the zero of these shifts is unsure by about that much, and those from the blank were mostly more negative than the measured ones.", "threshold_shift_of_all_cells_V": {"mean": -0.905, "standard_error": 0.085, "cells": 127, "mean_from_the_stack_with_no_layer": -0.65}, "r2SCAN": {"vacuum_step_hafnia_less_silica_eV": -0.032, "slab_gap_eV": 3.788, "highest_filled_state_shares": {"Si": 0.0, "O": 0.94, "Hf": 0.0, "Dy": 0.02, "Sr": 0.03}, "lowest_empty_state_shares": {"Si": 0.19, "O": 0.7, "Hf": 0.02, "Dy": 0.01, "Sr": 0.07}, "threshold_shift_V": -0.819, "largest_force_left_eV_per_angstrom": 0.058, "dopants": {"Dy": {"effective_coordination_number": 6.1, "oxygen_bond_angstrom": 2.299, "share_of_its_oxygens_on_Si": 0.12, "share_of_its_oxygens_on_Hf": 0.83}, "Sr": {"effective_coordination_number": 4.72, "oxygen_bond_angstrom": 2.542, "share_of_its_oxygens_on_Si": 0.44, "share_of_its_oxygens_on_Hf": 0.56}}, "Si_O_Si_bridges": 45, "oxygens_on_one_Si": 6, "O_O_bonds": 0}, "structure_from_the_learned_potentials": {"cell_angstrom": [10.5, 10.5, 29.0], "elements": "Si O Si O O O O O O Si O O O O Si Si O Si O Si O O O O Si O Si Si O O Si O O Si Si Si O O O Si O Si O O O Si Si Si Si O O O O O O O O O O O Si Si O O Si O O Si O O O O O O O Hf Hf O O Hf O O O Hf O O Hf O Hf O O Hf O Hf O O Hf Hf O O Hf O O Hf O O O O Hf Hf Hf O O O O O Hf O Hf O O O O O O O O Hf Hf O O O Hf Hf Hf O O O O O O Hf Hf O O Dy O O O O Dy O Sr O O Dy O Sr Sr Sr Dy O", "tags": "000101000011010100011110011110011111011001010010000110010001110111100011112121111121212121212111112212112121222211122122222112111221221212221222111111111111111111", "positions_angstrom": [[9.522, 5.212, 6.334], [1.116, 10.161, 7.545], [8.882, 2.516, 6.327], [2.351, 9.25, 11.491], [2.77, 6.05, 5.502], [9.833, 3.632, 14.27], [8.828, 3.955, 5.55], [6.67, 3.954, 8.9], [2.35, 8.626, 5.62], [1.227, 9.735, 5.955], [0.186, 7.769, 12.159], [9.62, 5.284, 12.293], [7.623, 1.512, 6.06], [4.287, 8.442, 9.861], [9.323, 7.994, 6.274], [3.448, 4.48, 9.091], [2.025, 3.406, 5.239], [4.542, 7.228, 8.785], [2.175, 1.933, 7.29], [9.986, 2.489, 10.286], [8.898, 1.271, 10.385], [0.669, 1.816, 9.389], [4.063, 4.629, 12.629], [5.944, 7.46, 7.966], [6.15, 8.318, 6.586], [6.719, 8.851, 14.492], [9.377, 6.802, 11.852], [10.07, 7.905, 9.358], [2.843, 0.272, 9.399], [8.635, 5.38, 7.702], [1.447, 2.0, 5.833], [7.061, 10.064, 10.539], [6.192, 2.067, 10.769], [7.983, 7.88, 14.218], [10.466, 4.03, 12.877], [2.744, 5.015, 11.882], [1.71, 0.561, 5.112], [4.247, 3.105, 9.317], [4.634, 0.052, 11.418], [3.375, 7.465, 6.07], [9.518, 6.581, 5.492], [6.177, 0.602, 11.505], [7.717, 8.217, 6.166], [4.436, 5.753, 9.38], [3.365, 7.484, 7.695], [2.111, 4.739, 6.215], [1.594, 7.821, 11.325], [8.258, 4.146, 8.677], [6.875, 0.624, 7.226], [3.033, 4.495, 7.511], [9.944, 7.774, 7.78], [8.109, 7.403, 12.638], [1.532, 4.459, 12.893], [5.924, 9.937, 6.678], [8.842, 2.826, 7.925], [9.592, 9.379, 9.891], [4.935, 7.755, 5.615], [0.576, 4.932, 6.714], [10.242, 9.147, 5.586], [1.125, 7.696, 9.762], [8.367, 10.405, 9.661], [5.774, 2.66, 9.34], [5.98, 1.523, 8.219], [9.163, 6.864, 10.231], [3.556, 9.768, 10.486], [9.239, 3.915, 9.973], [7.721, 6.658, 15.244], [1.67, 0.915, 8.442], [10.326, 1.927, 5.955], [8.086, 10.448, 8.072], [2.378, 4.515, 10.324], [2.547, 6.644, 11.804], [1.348, 3.494, 19.617], [1.329, 8.651, 19.977], [1.393, 4.617, 23.884], [2.962, 7.418, 19.78], [8.398, 6.062, 22.354], [10.437, 0.819, 15.007], [9.762, 3.673, 17.8], [10.167, 7.582, 19.689], [6.676, 3.962, 18.073], [4.907, 1.104, 20.188], [6.641, 2.226, 21.878], [10.144, 2.362, 19.664], [1.386, 2.174, 23.821], [8.443, 1.056, 20.181], [3.142, 3.469, 23.46], [3.426, 3.798, 17.968], [6.643, 3.476, 23.464], [1.342, 1.101, 20.224], [4.896, 9.868, 23.88], [3.193, 2.54, 19.661], [10.14, 7.469, 21.863], [4.867, 5.13, 18.265], [8.445, 8.784, 19.998], [4.942, 6.518, 20.079], [8.309, 10.261, 18.548], [10.12, 9.619, 16.056], [6.646, 10.196, 22.067], [8.399, 9.874, 23.878], [4.914, 0.01, 18.329], [3.146, 4.94, 22.068], [1.324, 6.196, 20.228], [6.802, 7.586, 19.811], [10.143, 10.195, 22.056], [6.678, 1.156, 18.238], [3.141, 2.219, 21.872], [8.381, 6.251, 20.234], [4.896, 0.811, 22.358], [10.146, 8.723, 23.446], [1.394, 0.808, 22.345], [10.135, 2.223, 21.866], [8.146, 10.022, 16.54], [3.092, 6.342, 18.125], [8.02, 2.312, 15.683], [8.394, 2.181, 23.83], [4.896, 6.059, 22.357], [10.024, 9.011, 18.079], [3.147, 8.722, 23.45], [6.656, 7.474, 21.872], [3.15, 7.468, 21.868], [3.148, 10.192, 22.06], [4.89, 4.62, 23.888], [8.432, 3.588, 19.996], [4.957, 10.038, 16.373], [1.396, 7.426, 23.816], [6.412, 9.053, 18.497], [9.984, 2.532, 16.028], [8.402, 5.018, 18.561], [8.406, 7.43, 23.828], [6.645, 4.947, 22.074], [1.567, 9.676, 16.408], [8.394, 0.815, 22.352], [1.395, 6.054, 22.35], [6.619, 2.548, 19.726], [4.889, 2.177, 23.834], [6.899, 6.5, 18.124], [4.901, 7.427, 23.826], [8.395, 4.624, 23.885], [10.145, 4.941, 22.064], [4.926, 3.68, 19.954], [6.651, 8.724, 23.456], [10.141, 3.47, 23.456], [1.397, 9.868, 23.871], [3.216, 1.177, 18.114], [6.083, 7.816, 16.382], [4.978, 2.366, 15.128], [3.658, 9.097, 18.947], [1.4, 3.326, 16.122], [10.036, 6.238, 18.173], [1.552, 10.181, 18.544], [5.076, 5.736, 16.294], [3.445, 4.27, 14.958], [6.909, 0.727, 12.921], [9.416, 8.682, 14.432], [1.37, 4.812, 17.933], [10.063, 1.103, 17.972], [9.378, 0.309, 12.866], [6.817, 4.263, 15.164], [2.916, 1.026, 15.638], [6.511, 0.768, 15.24], [10.404, 2.69, 11.861]]}, "structure_after_r2SCAN": {"cell_angstrom": [10.5, 10.5, 29.0], "elements": "Si O Si O O O O O O Si O O O O Si Si O Si O Si O O O O Si O Si Si O O Si O O Si Si Si O O O Si O Si O O O Si Si Si Si O O O O O O O O O O O Si Si O O Si O O Si O O O O O O O Hf Hf O O Hf O O O Hf O O Hf O Hf O O Hf O Hf O O Hf Hf O O Hf O O Hf O O O O Hf Hf Hf O O O O O Hf O Hf O O O O O O O O Hf Hf O O O Hf Hf Hf O O O O O O Hf Hf O O Dy O O O O Dy O Sr O O Dy O Sr Sr Sr Dy O", "tags": "000101000011010100011110011110011111011001010010000110010001110111100011112121111121212121212111112212112121222211122122222112111221221212221222111111111111111111", "positions_angstrom": [[9.522, 5.212, 6.334], [1.116, 10.161, 7.545], [8.882, 2.516, 6.327], [2.33, 9.191, 11.488], [2.77, 6.05, 5.502], [9.737, 3.482, 14.178], [8.828, 3.955, 5.55], [6.67, 3.954, 8.9], [2.35, 8.626, 5.62], [1.227, 9.735, 5.955], [0.14, 7.704, 12.124], [9.636, 5.219, 12.257], [7.623, 1.512, 6.06], [4.278, 8.433, 9.852], [9.323, 7.994, 6.274], [3.441, 4.482, 9.095], [2.025, 3.406, 5.239], [4.542, 7.228, 8.785], [2.175, 1.933, 7.29], [9.972, 2.461, 10.265], [8.873, 1.254, 10.36], [0.648, 1.799, 9.355], [4.053, 4.526, 12.594], [5.944, 7.46, 7.966], [6.15, 8.318, 6.586], [6.511, 8.649, 14.302], [9.346, 6.72, 11.797], [10.072, 7.874, 9.36], [2.816, 0.25, 9.398], [8.635, 5.38, 7.702], [1.447, 2.0, 5.833], [7.018, 10.057, 10.502], [6.161, 2.06, 10.766], [7.789, 7.702, 14.042], [10.445, 3.952, 12.853], [2.727, 4.956, 11.892], [1.71, 0.561, 5.112], [4.242, 3.105, 9.288], [4.579, 0.046, 11.372], [3.375, 7.465, 6.07], [9.518, 6.581, 5.492], [6.114, 0.576, 11.467], [7.717, 8.217, 6.166], [4.435, 5.751, 9.372], [3.365, 7.484, 7.695], [2.111, 4.739, 6.215], [1.567, 7.759, 11.333], [8.258, 4.146, 8.677], [6.875, 0.624, 7.226], [3.033, 4.495, 7.511], [9.944, 7.774, 7.78], [7.991, 7.266, 12.456], [1.514, 4.38, 12.89], [5.924, 9.937, 6.678], [8.842, 2.826, 7.925], [9.552, 9.332, 9.903], [4.935, 7.755, 5.615], [0.576, 4.932, 6.714], [10.242, 9.147, 5.586], [1.13, 7.67, 9.755], [8.351, 10.38, 9.66], [5.767, 2.664, 9.335], [5.98, 1.523, 8.219], [9.185, 6.778, 10.166], [3.51, 9.73, 10.478], [9.235, 3.894, 9.963], [7.512, 6.436, 15.01], [1.67, 0.915, 8.442], [10.326, 1.927, 5.955], [8.086, 10.448, 8.072], [2.361, 4.502, 10.311], [2.521, 6.587, 11.824], [1.166, 3.141, 19.424], [1.131, 8.287, 19.797], [1.184, 4.249, 23.665], [2.765, 7.069, 19.571], [8.189, 5.694, 22.135], [10.386, 0.576, 14.893], [9.596, 3.345, 17.66], [9.959, 7.245, 19.483], [6.482, 3.629, 17.887], [4.713, 0.757, 19.971], [6.432, 1.858, 21.659], [9.959, 2.014, 19.462], [1.177, 1.805, 23.602], [8.235, 0.713, 19.949], [2.933, 3.101, 23.241], [3.244, 3.476, 17.771], [6.434, 3.108, 23.246], [1.124, 0.749, 20.015], [4.687, 9.499, 23.662], [3.005, 2.202, 19.455], [9.931, 7.101, 21.644], [4.685, 4.797, 18.077], [8.232, 8.432, 19.802], [4.744, 6.157, 19.858], [8.088, 9.906, 18.364], [9.967, 9.368, 15.925], [6.437, 9.828, 21.848], [8.19, 9.506, 23.66], [4.701, -0.331, 18.138], [2.937, 4.572, 21.85], [1.127, 5.827, 19.976], [6.6, 7.237, 19.602], [9.934, 9.827, 21.838], [6.464, 0.83, 17.986], [2.932, 1.851, 21.654], [8.169, 5.901, 20.025], [4.687, 0.442, 22.14], [9.937, 8.355, 23.228], [1.185, 0.439, 22.127], [9.926, 1.855, 21.648], [7.966, 9.729, 16.358], [2.911, 6.02, 17.895], [7.908, 2.051, 15.408], [8.185, 1.813, 23.611], [4.687, 5.69, 22.138], [9.832, 8.7, 17.916], [2.938, 8.353, 23.232], [6.447, 7.106, 21.653], [2.941, 7.099, 21.649], [2.939, 9.824, 21.841], [4.681, 4.251, 23.67], [8.23, 3.242, 19.802], [4.744, 9.698, 16.189], [1.186, 7.058, 23.597], [6.203, 8.723, 18.306], [9.849, 2.272, 15.901], [8.198, 4.678, 18.371], [8.197, 7.062, 23.61], [6.436, 4.579, 21.856], [1.41, 9.288, 16.233], [8.185, 0.446, 22.133], [1.186, 5.685, 22.131], [6.424, 2.203, 19.511], [4.68, 1.808, 23.615], [6.723, 6.183, 17.904], [4.692, 7.059, 23.608], [8.186, 4.256, 23.666], [9.936, 4.572, 21.846], [4.735, 3.338, 19.758], [6.442, 8.356, 23.238], [9.932, 3.102, 23.237], [1.188, 9.499, 23.652], [3.012, 0.842, 17.91], [5.864, 7.505, 16.179], [4.798, 2.062, 14.991], [3.452, 8.761, 18.772], [1.231, 3.061, 15.976], [9.816, 5.916, 17.959], [1.378, 9.823, 18.375], [4.922, 5.42, 16.104], [3.29, 3.971, 14.918], [6.794, 0.651, 12.896], [9.218, 8.495, 14.286], [1.179, 4.532, 17.8], [9.906, 0.771, 17.732], [9.193, 0.284, 12.88], [6.64, 3.99, 14.838], [2.726, 0.675, 15.454], [6.339, 0.5, 15.176], [10.428, 2.638, 11.813]]}, "notes_on_the_results": {"known_limit": "Where our DFT code holds a lanthanide's 4f shell in the core, it uses pslibrary's PAW files with an added f projector. That projector was set by agreement with VASP, so a repeat in VASP isn't wholly independent. "}, "run_times": ["melt and quench of 2 cells with the learned potential PET-MAD, 64 runs (162 atoms): 2,756 to 5,917 s each on 4 vCPUs (AMD EPYC, Intel Xeon).", "r²SCAN relaxation in our DFT code, 128 runs (162 atoms): 117 to 657 s each on 16 vCPUs (AMD EPYC, Intel Xeon).", "HSE06 single point in our DFT code, 3 runs (162 atoms): 577 to 1,061 s each on 16 vCPUs (AMD EPYC, Intel Xeon)."]}